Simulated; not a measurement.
{"title": "P in place of Sb, by its depth in AlSb(110)", "sort": "surface segregation", "process": "epitaxy on AlSb from the vapour, or its doping, pretreatment or contamination", "equation": "P (deep) + Sb (shallow) → P (shallow) + Sb (deep)", "surface": "AlSb(110): unreconstructed, and the face of cleavage rather than the usual one of growth. It is clean.", "series": [{"series": "surface segregation, as the crystal changes (dopant: P; its sublattice: anion sites; face: (110); cover: none)", "what_changes": "the crystal", "here": "AlSb"}, {"series": "surface segregation, as the dopant changes (its sublattice: anion sites; crystal: AlSb; face: (110); cover: none)", "what_changes": "the dopant", "here": "P"}], "method": {"slab": "The slab has 9 atomic layers, and was built at the bulk's r²SCAN+rVV10 lattice constants. Its lowest layer is held, as is the underside's ending of H. The top's reconstruction and cover were chosen, and weren't tested against others. The dopant was relaxed from the lattice's sites. No other form, such as an interstitial, was searched for. For this record DFT relaxed all but the 24 held atoms of the slab's 120 (Al₅₄Sb₅₃PH₁₂), in a periodic cell of 13.06 by 12.32 Å at 90° (1.61 nm²) that is 32.5 Å high.", "dft": "Plane-wave PAW DFT in our DFT code, with a cutoff of 510 eV (around which the plane waves fade out), a 2×2 mesh of k-points shifted from Γ by 0.5 and 0.5 of a step, Gaussian smearing of 0.02 eV and a dipole correction. Structures were converged on r²SCAN+rVV10's own forces, to 0.03 eV/Å unless a doubt says otherwise, by our optimiser, in which a learned potential only chooses the next point. Each energy is then a single point with a search for lower electronic states, magnetic ones included. The values in HSE06-D3(BJ), rev-vdW-DF2, RPBE and ωB97M-V are such single points on r²SCAN+rVV10's structures, and not those methods' own minima or saddles. RPBE has no dispersion term, so can put a state that dispersion binds, as it does a large adsorbed molecule, far too high.", "search": "Each slab was relaxed by DFT from the built lattice, with no search for rebuilt forms, so a lower form may exist."}, "known_errors": ["This sort of step missed our check against measurements. Against 6 measured segregation enthalpies on Si(001) and Ge(001), r²SCAN+rVV10 was off by 0.29 eV on average (53% of their mean size), and too low in 4. On the same structures the error was 0.30 eV (53%) in HSE06-D3(BJ), 0.26 eV (47%) in rev-vdW-DF2, 0.28 eV (51%) in RPBE. Of 9 differences over 0.3 eV between those cases, r²SCAN+rVV10 had the right sign in 8, and was off by 0.39 eV (72%) on average. The references are all one laboratory's, from growth that may not have reached equilibrium, and no compound was checked.", "On our structures, mostly of non-metals, VASP's single points repeated 133 of r²SCAN+rVV10's barriers to 0.008 eV on average (1% of their mean size), and 159 reaction energies to 0.012 eV (1%). A finer k-mesh moved such values by under 0.01 eV on average (under 1%), and by 0.17 eV at most.", "Segregation energies can depend more on the k-mesh than that average, where the dopant gives a carrier. A dopant can also give its carrier to the surface's own states, and its energy then needn't have levelled off by the deep reference's layer.", "Energies are electronic ones, extrapolated to no smearing, with no zero-point, thermal or entropy terms and no spin–orbit coupling. They hold for this slab and coverage, and the slab's size wasn't varied for this case."], "values": [{"quantity": "segregation energy to the top atomic layer", "definition": "The neutral slab's energy with the P atom there, less that with it in the sixth atomic layer, so it's negative where the shallower site is favoured. There is one P atom to 161 Å² of the face, so neither state is the dilute bulk's.", "eV": {"r²SCAN+rVV10": 0.17, "HSE06-D3(BJ)": 0.1, "rev-vdW-DF2": 0.24, "RPBE": 0.22, "ωB97M-V": 0.12}, "agreement": "The slab's 4 methods with dispersion agree on the sign, and span 0.14 eV, or 82% of r²SCAN+rVV10's value. RPBE, without dispersion, has the same sign as r²SCAN+rVV10."}, {"quantity": "segregation energy to the second atomic layer", "definition": "As for the value before, at this site.", "eV": {"r²SCAN+rVV10": -0.08, "HSE06-D3(BJ)": -0.11, "rev-vdW-DF2": -0.06, "RPBE": -0.07, "ωB97M-V": -0.09}, "agreement": "The slab's 4 methods with dispersion agree on the sign, and span 0.05 eV. RPBE, without dispersion, has the same sign as r²SCAN+rVV10."}, {"quantity": "segregation energy to the third atomic layer", "definition": "As for the value before, at this site.", "eV": {"r²SCAN+rVV10": 0.07, "HSE06-D3(BJ)": 0.06, "rev-vdW-DF2": 0.07, "RPBE": 0.08, "ωB97M-V": 0.07}, "agreement": "The slab's 4 methods with dispersion agree on the sign, and span 0.01 eV. RPBE, without dispersion, has the same sign as r²SCAN+rVV10."}, {"quantity": "segregation energy to the fourth atomic layer", "definition": "As for the value before, at this site.", "eV": {"r²SCAN+rVV10": -0.01, "HSE06-D3(BJ)": -0.01, "rev-vdW-DF2": -0.01, "RPBE": -0.01, "ωB97M-V": -0.01}, "agreement": "The slab's 4 methods with dispersion agree on the sign, and span 0.00 eV."}], "states": {"about": "All of these are r²SCAN+rVV10's, unless a key names another method. An atom's number is its place in the cell, and a bonded neighbour is any atom within about 1.3 times the sum of the covalent radii, which at a saddle can be a mere contact. A slab's gap and edges are those of the whole thin slab at its k-points, surface states and underside included, so they aren't the material's own. Those points omit Γ, so they can overstate even the slab's gap, and serve only to compare states. The dipole is the whole cell's, and is positive where its positive end is on top.", "each": [{"state": "P in the top atomic layer", "formula": "Al₅₄Sb₅₃PH₁₂", "forms_relaxed_by_dft": 1, "bonded_neighbours_Å": {"P4": "Al7 2.35, Al8 2.35, Al16 2.36"}, "bader_charges_e": {"P4": -2.04}, "gap_eV": {"r²SCAN+rVV10": 1.27, "HSE06-D3(BJ)": 1.58}, "band_edges_from_the_vacuum_eV": {"r²SCAN+rVV10": {"highest_filled": -5.22, "lowest_empty": -3.96}, "HSE06-D3(BJ)": {"highest_filled": -5.37, "lowest_empty": -3.79}}, "dipole_e_Å": 0.14, "positions_Å": "P4 2.18 4.44 24.68; Al7 0.15 5.53 24.20; Al8 4.20 5.53 24.20; Al16 2.18 3.09 22.75"}, {"state": "P in the second atomic layer", "formula": "Al₅₄Sb₅₃PH₁₂", "forms_relaxed_by_dft": 1, "bonded_neighbours_Å": {"P20": "Al8 2.37, Al32 2.43, Al22 2.44, Al23 2.44"}, "bader_charges_e": {"P20": -2.19}, "gap_eV": {"r²SCAN+rVV10": 1.29, "HSE06-D3(BJ)": 1.61}, "band_edges_from_the_vacuum_eV": {"r²SCAN+rVV10": {"highest_filled": -5.27, "lowest_empty": -3.98}, "HSE06-D3(BJ)": {"highest_filled": -5.42, "lowest_empty": -3.81}}, "dipole_e_Å": 0.11, "positions_Å": "Al8 4.35 5.85 24.02; P20 4.35 7.64 22.48; Al22 2.35 9.03 22.64; Al23 6.36 9.03 22.64; Al32 4.35 6.19 20.53"}, {"state": "P in the third atomic layer", "formula": "Al₅₄Sb₅₃PH₁₂", "forms_relaxed_by_dft": 1, "bonded_neighbours_Å": {"P28": "Al40 2.43, Al16 2.45, Al31 2.45, Al32 2.45"}, "bader_charges_e": {"P28": -2.16}, "gap_eV": {"r²SCAN+rVV10": 1.31, "HSE06-D3(BJ)": 1.62}, "band_edges_from_the_vacuum_eV": {"r²SCAN+rVV10": {"highest_filled": -5.25, "lowest_empty": -3.95}, "HSE06-D3(BJ)": {"highest_filled": -5.4, "lowest_empty": -3.78}}, "dipole_e_Å": 0.13, "positions_Å": "Al16 2.18 3.16 22.44; P28 2.18 4.54 20.42; Al31 0.17 5.94 20.40; Al32 4.18 5.94 20.40; Al40 2.18 3.12 18.44"}, {"state": "P in the fourth atomic layer", "formula": "Al₅₄Sb₅₃PH₁₂", "forms_relaxed_by_dft": 1, "bonded_neighbours_Å": {"P44": "Al32 2.42, Al56 2.43, Al47 2.45, Al46 2.45"}, "bader_charges_e": {"P44": -2.16}, "gap_eV": {"r²SCAN+rVV10": 1.3, "HSE06-D3(BJ)": 1.61}, "band_edges_from_the_vacuum_eV": {"r²SCAN+rVV10": {"highest_filled": -5.26, "lowest_empty": -3.97}, "HSE06-D3(BJ)": {"highest_filled": -5.41, "lowest_empty": -3.8}}, "dipole_e_Å": 0.13, "positions_Å": "Al32 4.35 6.20 20.19; P44 4.35 7.62 18.23; Al46 2.35 9.02 18.26; Al47 6.36 9.02 18.26; Al56 4.35 6.20 16.26"}, {"state": "P in the sixth atomic layer", "formula": "Al₅₄Sb₅₃PH₁₂", "forms_relaxed_by_dft": 1, "bonded_neighbours_Å": {"P68": "Al80 2.43, Al56 2.43, Al71 2.45, Al70 2.45"}, "bader_charges_e": {"P68": -2.16}, "gap_eV": {"r²SCAN+rVV10": 1.3, "HSE06-D3(BJ)": 1.62}, "band_edges_from_the_vacuum_eV": {"r²SCAN+rVV10": {"highest_filled": -5.26, "lowest_empty": -3.95}, "HSE06-D3(BJ)": {"highest_filled": -5.41, "lowest_empty": -3.79}}, "dipole_e_Å": 0.13, "positions_Å": "Al56 4.35 6.20 15.87; P68 4.35 7.61 13.89; Al70 2.35 9.01 13.88; Al71 6.36 9.01 13.88; Al80 4.35 6.19 11.91"}]}, "run_times": ["r²SCAN+rVV10 relaxation in our DFT code, with the learned potential PET-MAD choosing the steps, 5 runs (120 atoms): 137 to 175 s each on 16 vCPUs (AMD EPYC).", "r²SCAN+rVV10 single point in our DFT code, with a search for lower electronic states, 5 runs (120 atoms): 213 to 578 s each on 16 vCPUs (AMD EPYC, Intel Xeon).", "rev-vdW-DF2 single point in our DFT code, with a search for lower electronic states, 5 runs (120 atoms): 231 to 298 s each on 16 vCPUs (AMD EPYC 9755).", "RPBE single point in our DFT code, with a search for lower electronic states, 5 runs (120 atoms): 154 to 271 s each on 16 vCPUs (AMD EPYC, AMD EPYC 9755, Intel Xeon).", "HSE06-D3(BJ) single point in our DFT code, with a search for lower electronic states, 5 runs (120 atoms): 647 to 1,658 s each on 32 vCPUs (AMD EPYC, Intel Xeon).", "ωB97M-V single point in our DFT code, with a search for lower electronic states, 5 runs (120 atoms): 2,817 to 6,665 s each on 32 vCPUs (AMD EPYC, Intel Xeon)."]}